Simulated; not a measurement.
{"formula": "CrPO4", "space_group": "P-1", "property": "relaxed structure and formation energy", "method": {"name": "r²SCAN+U (U = 1 eV on Cr)", "program": "dft", "known_error": "On oxides and halides with a U in our tests, it missed measured formation enthalpies by 0.03 eV per atom and volumes by 1% on average. Its competing phases and elements may have used any of our builds. Put on one zero, their energies agreed within 0.13 meV per atom in nine of ten, but about one magnetic run in fifty ended in another state."}, "notes": ["A learned potential took the relaxation's first steps, and DFT finished it. No distortion of lower symmetry was looked for, except any that an order of spins or orbitals brings, so the crystal may be unstable against one.", "The hull is built from a list of measured and predicted phases of these elements, in the same method. Most of those were relaxed by a learned potential and then loosely by DFT, which in a few left the potential's cell as it was.", "The energies of the metals with a U, and of O₂, F₂ and Cl₂, each have a shift that is fitted to measured formation enthalpies.", "A label such as Cr1 counts that element's sites, in the structure's order.", "The formation energy is relative to Cr's fitted energy, black P (measured enthalpies usually start from red P or else from white P, which lies higher) and O₂'s fitted energy.", "Its gap is called direct or indirect in the zone of the magnetic cell, which is twice as large as the crystal's primitive cell and folds its bands.", "In our tests on oxides, the gap in r²SCAN with a U missed measured ones by 0.5 eV on average, and was about as often too wide as too narrow.", "r²SCAN+U can choose the wrong magnetic order, or give one to a crystal that really has none."], "structure": {"cell": {"a": 5.475, "b": 6.374, "c": 9.131, "alpha": 72.42, "beta": 80.69, "gamma": 76.93}, "sites": [["Cr", "2i", 0.1963, 0.0893, 0.1959], ["Cr", "2i", 0.2955, 0.1621, 0.5667], ["P", "2i", 0.1575, 0.7115, 0.5298], ["P", "2i", 0.3422, 0.8466, 0.9071], ["O", "2i", 0.0695, 0.8181, 0.3628], ["O", "2i", 0.1025, 0.2411, 0.3759], ["O", "2i", 0.1437, 0.762, 0.8535], ["O", "2i", 0.2399, 0.9273, 0.0476], ["O", "2i", 0.2696, 0.4685, 0.5654], ["O", "2i", 0.353, 0.8455, 0.5457], ["O", "2i", 0.3976, 0.3077, 0.0767], ["O", "2i", 0.4325, 0.0465, 0.7641]], "relaxed_in": "r²SCAN+U (U = 1 eV on Cr)", "before_relaxation": {"source": "a calculated one from the Alexandria database", "space_group": "P-1", "cell": {"a": 5.564, "b": 6.462, "c": 9.276, "alpha": 72.62, "beta": 80.74, "gamma": 77.24}, "sites": [["Cr", "2i", 0.1975, 0.0874, 0.1962], ["Cr", "2i", 0.2936, 0.1641, 0.5673], ["P", "2i", 0.1583, 0.7126, 0.5294], ["P", "2i", 0.3406, 0.8491, 0.9059], ["O", "2i", 0.0718, 0.8154, 0.3633], ["O", "2i", 0.0998, 0.2402, 0.3771], ["O", "2i", 0.1436, 0.7656, 0.8517], ["O", "2i", 0.2393, 0.9262, 0.0464], ["O", "2i", 0.2697, 0.472, 0.5657], ["O", "2i", 0.3531, 0.847, 0.5442], ["O", "2i", 0.4026, 0.3056, 0.0789], ["O", "2i", 0.4315, 0.0488, 0.7652]]}}, "values": {"formation_energy_eV_per_atom": -2.397, "energy_above_hull_meV_per_atom": 73, "band_gap_eV": 2.16, "gap_is_direct": true, "least_direct_gap_eV": 2.16, "density_g_per_cm3": 3.32, "volume_Å3_per_atom": 12.27, "magnetic_order": "antiferromagnetic", "kind_of_order_is_decided_in_this_method": true, "net_moment_μB_per_formula_unit": 0.0, "dimensions_of_bonding": 3, "is_polar": false, "nearest_neighbours_Å": {"P–O": 1.49, "Cr–O": 1.89}, "neighbours": {"Cr1 and Cr2": "6 O at 1.89 to 2.10 Å [CrO₆ octahedron, uneven bonds, angles 72 to 103°]", "P1 and P2": "4 O at 1.49 to 1.63 Å", "O1, O2, O6 and O8": "1 P at 1.56 to 1.63 Å and 2 Cr at 1.93 to 2.10 Å", "O3, O4, O5 and O7": "1 P at 1.49 to 1.54 Å and 1 Cr at 1.89 to 1.95 Å (P–O–Cr 98 to 160°)"}, "shortest_distances_of_other_pairs_Å": {"Cr–Cr": 3.05}, "lowest_mixture_of_other_formulas": [{"formula": "Cr2P4O13", "space_group": "P2_1/c", "share_of_atoms": 0.792, "formation_energy_eV_per_atom": -2.445, "structure_is_from": "the Materials Project"}, {"formula": "Cr2O3", "space_group": "R-3c", "share_of_atoms": 0.208, "formation_energy_eV_per_atom": -2.375, "structure_is_from": "the Materials Project"}], "energy_above_that_mixture_meV_per_atom": 33}, "measured": ["Measured on CrPO4 (Imma): volume 11.74 Å³/atom (diffraction)."], "notes_on_the_results": {"notes": ["Through its 6 O, Cr1 shares an edge with 1 P, and corners with 3 Cr (Cr–O–Cr 120 to 127°) and 4 P. Through its 6 O, Cr2 shares edges with 1 Cr and 1 P, and corners with 3 Cr (Cr–O–Cr 120 to 127°) and 4 P. Through its 4 O, P1 shares an edge with 1 Cr, and corners with 5 Cr. Through its 4 O, P2 shares an edge with 1 Cr, and corners with 3 Cr.", "The crystal lies 73 meV per atom above another structure of this formula, a measured one (COD 1544344) in space group Imma. That structure has a formation energy of −2.470 eV per atom and 11.9 Å³ per atom, and is listed with 36 atoms in its primitive cell. On its own mesh of k-points, that structure's gap is 3.2 eV in r²SCAN+U (a full calculation may find another magnetic order, and a gap that differs by about 1 eV).", "Occupations of the d shells' natural orbitals, out of 1 for each spin, with U = 1 eV on Cr: Cr1, majority 0.98 × 2, 0.97, 0.30, 0.27 and minority 0.22, 0.21, 0.10, 0.08, 0.07; Cr2, majority 0.98 × 3, 0.31, 0.27 and minority 0.23, 0.21, 0.10, 0.08, 0.07."]}, "run_times": {"relaxation_and_ground_state": ["The learned potential PET-OMat, first guess at the structure, which DFT may not use (24 atoms): 25 s on 4 vCPUs (AMD EPYC).", "r²SCAN+U single point, 43 runs (spin-polarised): from 10 s (24 atoms, 36 k-points) to 68 s (24 atoms, 144 k-points) on 16 vCPUs (Intel Xeon), summing to 14 min.", "r²SCAN+U single point (24 atoms, 36 k-points, light settings): 34 s on 4 vCPUs (Intel Xeon).", "r²SCAN+U relaxation, 3 runs (spin-polarised): from 33 s (24 atoms, 36 k-points, 6 steps) to 2.2 min (24 atoms, 144 k-points, 5 steps) on 16 vCPUs (Intel Xeon), summing to 4.7 min.", "r²SCAN+U single point with band energies, 2 runs (48 atoms, 72 k-points, spin-polarised): 80 s (bands at 23 k-points) and 2.2 min (bands at 81 k-points) on 16 vCPUs (Intel Xeon).", "Together these used 6.1 vCPU-hours."]}}